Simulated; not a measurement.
{"step": "MoOCl4* → MoOCl3* + Cl*", "covered_by": "Si*, 6 in the cell, or 5.4 a nm²", "face": "Mo(321)", "about": "Part of a network of reactions for the thermal atomic layer deposition of Mo on itself. The slab was cut from the crystal at rev-vdW-DF2's lattice (a = 3.149 Å), and is 8.2 Å thick, with its lowest 45% of atoms held. It has narrow (110) terraces, between close-packed steps. In rev-vdW-DF2's tests of this slab with Cl, CO and an adatom, a finer k-mesh than the energies' moved an energy of adsorption by up to 0.02 eV (0.9%), a wider cell (where the site was the same) by 0.010 eV (0.5%), and more held layers by 0.007 eV (0.4%), where the percentages are of those energies' mean size.", "method": "Plane-wave PAW DFT in our DFT code. rev-vdW-DF2 made the structures and vibrations, from starts that learned potentials proposed, and r²SCAN+rVV10, optB88-vdW and RPBE are single points on those structures. optB88-vdW is close kin to rev-vdW-DF2, so their agreement shows little. RPBE has no dispersion, so it binds large fragments too weakly, to the slab and to each other. A star marks what is adsorbed. Energies are electronic, with no zero-point energy unless they say so. PET-MAD ran with D3 dispersion. The slab is Mo66, with its lowest 30 atoms held, in a cell of 1.11 nm² by 27.5 Å, with a dipole correction. Its k-mesh is 2×2 shifted for structures and 3×3 for energies, which are extrapolated from a Gaussian smearing of 0.2 eV. Each energy had a search for lower electronic states. rev-vdW-DF2's also tested for a magnet, and the other methods have spin only where it found one. In a bond or a structure the slab's atoms are marked (s) and the layer's (l), and z is from the slab's highest atom under the layer alone. Atoms count as bonded within 1.22 times the sum of their covalent radii plus 0.1 Å, and hollows of different stacking aren't told apart. Wavenumbers are with the slab held still, so by the reduced mass the stretch of a bond to one of its atoms is too low, by up to about half where that atom is much the lighter. The layer is held still too, so the stretch of a heavy atom's bond to one of its light atoms can be several times too low. The layer serves as the surface. Its atoms stay near their places in the lowest arrangement found in which all touch the slab, and none of the slab's moves by over about 1.8 Å. Each energy is taken against that layer alone. Whatever the equation names is added to the whole layer. Whether such a layer would form, or last at a process's temperature, isn't tested here. Each reactant and product is at its lowest found, in a cell of its own with the whole layer.", "the_layer_alone_in_rev-vdW-DF2": {"copies_by_their_bonds": {"Si to 6 Mo": 6}, "contacts_of_bonding_length_between_copies": {"Si–Si": 6}}, "search": "The learned potential PET-MAD began 18 scans and 40 guesses with the bonds half made, and refined the lowest. DFT tried 3 of its lowest paths, and a lower one may exist. Moves between sites are taken to be faster than the step.", "known_errors": ["Against 15 barriers of small molecules on Ru, Rh, Ir and NiAl, derived from measurements (three are those of functionals that match molecular beams, one of them RPBE), the mean absolute error was 0.41 eV (46% of the mean size) in rev-vdW-DF2, 0.50 (55%) in r²SCAN+rVV10, 0.35 (39%) in optB88-vdW and 0.16 (18%) in RPBE. On average rev-vdW-DF2 put the 7 from the gas 0.56 eV (77%) too low, the 5 splittings on the surface 0.29 eV (31%) too low and the 3 recombinations 0.28 eV (22%) too high. In rev-vdW-DF2, 29 differences between them of over 0.2 eV (0.87 on average) were 58% off, and 86% had the right sign. So rev-vdW-DF2 missed our pass mark (0.2 eV and 25%, with differences under 50% off and 85% right in sign). RPBE met it. Trends between faces are barely tested. No measured case had a halogen, a precursor or a large ligand, or was on Mo or a silicide.", "In all 26 whole reactions that were checked against tabulated enthalpies (of metal halides, carbonyls and RuO₄), all four methods put the way from the gaseous precursor to the film too far uphill, by a mean 1.6 to 1.9 eV a molecule (47% to 57% of the mean size). Their spread doesn't show this error, and how it's shared among the steps is unknown.", "That check is of clean faces. Among spectators only two values were checked, water's binding among O on Ru and CO's barrier to burning among O on Rh (with 0.44 of a layer, against the measured 0.5), and the mean absolute error was 0.18 eV (20% of the mean size) in rev-vdW-DF2, 0.33 (37%) in r²SCAN+rVV10, 0.18 (21%) in optB88-vdW and 0.27 (30%) in RPBE. These are too few for a pass.", "A lower arrangement may exist. A fragment that is no step's reactant has seldom had such a start.", "Of 161 random states and tops on covered faces, a search twice as long from another seed found one lower by over 0.1 eV for 29 (18%), by 1.12 eV at most, and only a higher one for 25. It found one for 1 of the 2 that had none.", "In 14 random cases with no spin in the narrower cells, VASP's r²SCAN+rVV10 gave the saddles' heights over their two ends within 0.008 eV of this program's on average (1.0% of their mean size), and 0.04 eV at worst."], "outcome": "The top is a saddle that was converged on DFT's forces, with a negative curvature along its mode. DFT relaxations from its two sides gave the structures before and after it. Those could stop at 0.05 eV/Å, so either may be a shelf and no true minimum.", "top_above_the_reactants_eV": {"covered": {"rev-vdW-DF2": 0.17, "r²SCAN+rVV10": 0.15, "optB88-vdW": 0.17, "RPBE": 0.18, "range": "0.03 eV, 18% of their mean size (0.02 eV without RPBE)"}, "clean": {"rev-vdW-DF2": 0.08, "r²SCAN+rVV10": 0.06, "optB88-vdW": 0.08, "RPBE": 0.05}}, "top_above_the_free_molecule_eV": {"covered": {"rev-vdW-DF2": -4.27, "r²SCAN+rVV10": -4.64, "optB88-vdW": -4.21, "RPBE": -2.01, "range": "2.63 eV, 70% of their mean size (0.43 eV without RPBE)", "signs": "agree"}, "clean": {"rev-vdW-DF2": -6.79, "r²SCAN+rVV10": -7.53, "optB88-vdW": -6.72, "RPBE": -4.6}}, "rise_of_the_top_from_the_clean_face_eV": {"rev-vdW-DF2": 2.52, "r²SCAN+rVV10": 2.89, "optB88-vdW": 2.51, "RPBE": 2.59, "range": "0.38 eV, 14% of their mean size (0.38 eV without RPBE)", "signs": "agree"}, "rates": {"about": "By transition-state theory, at kT/h over the highest in free energy of the top and the two sides, with no tunnelling, diffusion or count of equivalent paths. Where two fragments meet, a constant is per site, and is to be multiplied by both coverages. The adsorbate's atoms vibrate harmonically on a rigid slab, with imaginary modes and those under 50 cm⁻¹ raised to that, which understates the entropy of what is loosely bound. They leave out the layer's own vibrations and the entropy of its arrangements. The products apart have no energy here, so no rise to them is counted.", "°C": [200, 300, 400], "forward": {"rev-vdW-DF2_zero_point_change_to_the_top_eV": -0.02, "rev-vdW-DF2_prefactor_over_the_top_at_300_°C_per_s": "5.5e+12", "log10_rate_constant_per_s": {"rev-vdW-DF2": [11.1, 11.4, 11.6], "r²SCAN+rVV10": [11.4, 11.6, 11.8], "optB88-vdW": [11.1, 11.4, 11.6], "RPBE": [11.0, 11.3, 11.5], "range": [0.4, 0.3, 0.3], "range_without_RPBE": [0.3, 0.2, 0.2]}}, "from_the_gas": {"about": "Of an ideal gas that is trapped at every collision, and then either leaves or takes this step, on 15 sites a nm².", "collisions_per_site_and_s_at_10_Pa": [5100.0, 4600.0, 4300.0], "log10_chance_per_collision": {"rev-vdW-DF2": [0.0, 0.0, 0.0], "r²SCAN+rVV10": [0.0, 0.0, 0.0], "optB88-vdW": [0.0, 0.0, 0.0], "RPBE": [0.0, 0.0, 0.0], "range": [0.0, 0.0, 0.0], "range_without_RPBE": [0.0, 0.0, 0.0]}}}, "in_rev-vdW-DF2": {"apart": {"MoOCl4*": "Mo to 3 Mo and 1 Si; Cl to 1 Mo; Cl to 2 Mo; Cl to 1 Si; O to 3 Mo"}, "along_the_path": {"before": {"eV_against_the_top_on_the_structures_mesh": -0.16, "parting_Mo1–Cl4_Å": 2.53, "bonded": "Mo to 3 Mo and 1 Si; Cl to 1 Mo; Cl to 2 Mo; Cl to 1 Si; O to 3 Mo"}, "top": {"eV_against_the_top_on_the_structures_mesh": 0.0, "parting_Mo1–Cl4_Å": 3.0, "bonded": "Mo to 3 Mo and 1 Si; Cl to 1 Mo; Cl to 3 Mo; Cl to 1 Si; O to 3 Mo"}, "after": {"eV_against_the_top_on_the_structures_mesh": -1.17, "parting_Mo1–Cl4_Å": 3.9, "bonded": "Mo to 4 Mo and 1 Si; Cl to 2 Mo; Cl to 3 Mo; Cl to 1 Si; O to 3 Mo"}}, "at_the_top": {"bonds_to_the_slab_Å": {"Mo1–Si(l)": [2.48], "Mo1–Mo(s)": [2.74, 2.79, 2.92], "Cl3–Mo(s)": [2.56], "Cl4–Mo(s)": [2.44, 2.59, 2.82], "Cl5–Si(l)": [2.31], "O6–Mo(s)": [2.05, 2.08, 2.12]}, "own_bonds_Å": {"Mo1–Cl2": 2.34, "Mo1–Cl3": 2.52, "Mo1–Cl5": 2.56, "Mo1–O6": 2.05}, "bader_charge_e": -2.22, "bader_charges_e": {"Mo1": 1.1, "Cl2": -0.52, "Cl3": -0.54, "Cl4": -0.56, "Cl5": -0.6, "O6": -1.11}, "work_function_eV": {"the_layer_alone": 4.76, "with_it": 5.42}, "wavenumbers_cm-1": "86i 74 87 104 112 130 146 158 166 177 195 216 252 261 342 421 475 554", "structure_Å": "Mo1 0.00 0.00 1.84; Cl2 -1.45 0.00 3.68; Cl3 1.39 1.87 2.81; Cl4 -1.65 2.50 1.63; Cl5 0.82 -2.24 2.78; O6 1.84 -0.21 0.97; Mo(s) 0.74 -0.92 -0.69; Mo(s) -1.22 0.97 -0.41; Mo(s) 1.77 1.72 0.28; Si(l) -1.63 -1.54 0.78; Mo(s) -3.24 2.91 -0.66; Mo(s) -0.23 3.61 -0.02; Si(l) 0.67 -3.40 0.78; Mo(s) 3.68 -0.31 0.02"}}, "notes": ["Past the top further bonds part, to give MoOCl2* + 2 Cl*, so the path doesn't end at the equation's products."], "doubts": ["Some of these results are doubtful; see the notes after them."], "notes_on_the_results": {"doubts": ["On PET-MAD 60 of 112 starts of MoOCl4* broke up, so it may split as it lands. Its state is only the lowest that stayed whole.", "On PET-MAD 50 of 64 starts of MoOCl4* on the clean face broke up, so it may split as it lands. Its state is only the lowest that stayed whole."]}, "run_times": ["a search for a fragment's layers with the learned potential PET-MAD (92 atoms): 1,812 s on 16 vCPUs (AMD EPYC).", "anneals by molecular dynamics, and relaxations with a learned potential, and not DFT (72 atoms): 118 s on one shared H100.", "relaxations with a learned potential, and not DFT (72 atoms): 1 s on one shared H100.", "rev-vdW-DF2 relaxation of a slab in our DFT code, 3 runs (72 atoms): 70 to 80 s each on 16 vCPUs (AMD EPYC, Intel Xeon).", "rev-vdW-DF2 single point on a slab in our DFT code, with a search for lower electronic states, 4 runs (72 to 78 atoms): 68 to 724 s each on 16 vCPUs (AMD EPYC, Intel Xeon).", "a search for a fragment's poses with the learned potential PET-MAD (78 atoms): 1,135 s on 16 vCPUs (Intel Xeon).", "a search for a step's saddles with the learned potential PET-MAD (78 atoms): 649 s on 16 vCPUs (AMD EPYC).", "rev-vdW-DF2 search for a saddle and its ends in our DFT code, with the learned potential PET-MAD choosing the steps (78 atoms): 1,077 s on 16 vCPUs (Intel Xeon).", "r²SCAN+rVV10 single point on a slab in our DFT code, with a search for lower electronic states, 2 runs (72 to 78 atoms): 173 to 186 s each on 16 vCPUs (AMD EPYC).", "optB88-vdW single point on a slab in our DFT code, with a search for lower electronic states, 2 runs (72 to 78 atoms): 57 to 172 s each on 16 vCPUs (AMD EPYC, Intel Xeon).", "RPBE single point on a slab in our DFT code, with a search for lower electronic states, 2 runs (72 to 78 atoms): 47 to 54 s each on 16 vCPUs (AMD EPYC).", "rev-vdW-DF2 force constants of an adsorbate by finite differences in our DFT code (78 atoms): 559 s on 16 vCPUs (AMD EPYC)."]}